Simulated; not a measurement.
{"formula": "C10H6CoN6NaO8", "space_group": "P-1", "property": "lattice thermal conductivity", "of": {"temperature_K": 300}, "method": {"name": "the phonons' Boltzmann equation with three-phonon, four-phonon and isotope scattering, and wave-like tunnelling between branches, on forces from r²SCAN+rVV10", "program": "The DFT code, phono3py 4.13 and FourPhonon 1.3, with our own scripts for the force constants", "known_error": "In our tests near 300 K, some in PBEsol, crystals that were too anharmonic for this method or had imaginary modes came out at 0.3 to 4 times the measured value."}, "notes": ["An element's sites are numbered in the order in which the structure lists them.", "Wavevectors q are in the reciprocal axes of the conventional cell.", "The remaining notes are on the crystal's structure and ground state.", "The gap in r²SCAN+rVV10 is typically 20 to 30% too narrow, by our tests."], "caution": "Some of these results are doubtful; see the notes after them.", "structure": {"cell": {"a": 6.057, "b": 7.029, "c": 8.81, "alpha": 98.58, "beta": 100.79, "gamma": 112.69}, "sites": [["Na", "1a", 0, 0, 0], ["Co", "1f", 0.5, 0, 0.5], ["C", "2i", 0.0483, 0.6124, 0.3449], ["C", "2i", 0.0748, 0.5786, 0.7719], ["C", "2i", 0.2644, 0.4943, 0.1322], ["C", "2i", 0.3573, 0.1494, 0.7434], ["C", "2i", 0.3896, 0.6863, 0.2446], ["O", "2i", 0.2456, 0.1708, 0.8433], ["O", "2i", 0.2751, 0.9884, 0.6235], ["O", "2i", 0.3084, 0.2857, 0.4319], ["O", "2i", 0.3429, 0.107, 0.2247], ["N", "2i", 0.033, 0.3605, 0.1242], ["N", "2i", 0.2811, 0.7402, 0.3525], ["N", "2i", 0.3655, 0.1501, 0.3702], ["H", "2i", 0.0364, 0.3364, 0.569], ["H", "2i", 0.2643, 0.6852, 0.7795], ["H", "2i", 0.3509, 0.4457, 0.0464]], "relaxed_in": "r²SCAN+rVV10", "starting_structure": "a measured one from the Crystallography Open Database"}, "values": {"conductivity_W_per_m_K": null}, "ground_state": {"method": "r²SCAN+rVV10", "program": "dft", "energy_above_hull_meV_per_atom": 346, "magnetic_order": "none"}, "notes_on_the_results": {"notes": ["The conductivity isn't settled, since the calculation gives its phonons a mean width of 9.2% of their frequencies, which is too wide for the method, whose limit is 8%. That width may be the method's error, since the crystal has stiff bonds, with phonons up to 3192 cm⁻¹, and where such bonds swing, as in a molecular ion, this method can overstate four-phonon scattering. Without four-phonon scattering, whose calculated rates are unsure once they are so high, the mean width would be 2.2%. The fitted force constants give no imaginary phonon.", "The solution itself came to 1.30 W/(m K), as a mean over directions. That and the figures below may be far off, and count as no values. In our tests, crystals that were too anharmonic mostly came out at 0.4 to 0.9 times their measured conductivities, but CuI at 4 times. The force constants were fitted to the forces in 142 randomly displaced supercells, with Born charges found by perturbation theory with r²SCAN.", "By direction, the solution came to 1.26 W/(m K) along a, 1.05 along b and 1.62 along c, and its principal values are 0.73, 1.19 and 1.99. The lowest lies 42° from b.", "The heat capacity is 1.87 MJ/(m³ K). In displacements as large as classical thermal motion's, the cubic forces are 13% of the harmonic ones. The strongest bonds set that figure, which says little of a loosely held atom. Over all the modes, most of which carry little heat, the phonons' widths are on average 9.2% of their frequencies, and would be 2.2% without four-phonon scattering. Four-phonon collisions make 33% of the scattering of those that carry the heat.", "Half of the heat is carried by phonons below 43 cm⁻¹, and nine tenths below 86, in a spectrum that reaches 3192 and whose widest gap runs from 1698 to 3171. Half is carried by free paths of over 12 nm, in modes that hold 0.59% of the heat capacity. Half is carried by phonons that are faster than 2.6 km/s, and half by those that live longer than 4.0 ps. These medians follow whichever modes still carry the heat, so more scattering can raise them. Those figures are of the mean over directions. In the worst one, half of the heat is carried by modes that hold 0.31% of the heat capacity, and the carriers' velocities have a median component that way of 1.8 km/s, and their lifetimes a median of 4.7 ps. In the best, those are 0.31%, 2.6 km/s and 4.0 ps.", "By frequency, in steps of 20 cm⁻¹ from zero, the shares of the heat are 12, 34, 38, 5, 2, 2, 1, 1 and 1%, with 4% above 180. By branch, counted from the lowest at each wavevector, the first 6 carry 33, 31, 23, 2, 2 and 1%, and the other 90 together 9%.", "These are the 8 modes with the largest shares of the heat on this mesh of 175 wavevectors, each with its number of equivalent wavevectors, its frequency, speed and lifetime, and their joint share: branch 3 at q = (1/7, −1/5, 0), ×2, 46 cm⁻¹, 5.8 km/s, 4.0 ps, 5.1%; branch 3 at q = (0, 0, 1/5), ×2, 44 cm⁻¹, 5.8 km/s, 4.5 ps, 4.6%; branch 1 at q = (0, 0, 1/5), ×2, 20 cm⁻¹, 3.0 km/s, 13 ps, 3.5%; branch 1 at q = (1/7, 0, 0), ×2, 16 cm⁻¹, 2.6 km/s, 14 ps, 3.0%; branch 3 at q = (1/7, 0, 0), ×2, 35 cm⁻¹, 4.1 km/s, 5.3 ps, 2.9%; branch 3 at q = (1/7, 0, −1/5), ×2, 50 cm⁻¹, 4.3 km/s, 4.5 ps, 2.7%; branch 1 at q = (1/7, 0, −1/5), ×2, 14 cm⁻¹, 2.3 km/s, 16 ps, 2.6%; branch 2 at q = (1/7, 0, 0), ×2, 22 cm⁻¹, 3.3 km/s, 7.1 ps, 2.5%. The modes nearest Γ also stand for the longer waves that the mesh misses, so their shares, and those of the lowest frequencies, depend on the mesh. The four-phonon rates are sampled at random, so the lifetime and share of a mode that is scattered mostly that way can be far off.", "It would be 42% higher without four-phonon scattering, the same with one isotope of each element, and the same by relaxation times, which treat every collision as resisting the flow. Tunnelling between modes gives 42% of it, or 0.55 W/(m K), which is left out of the shares of the heat above. Our own correction for the longest sound waves, which phono3py's mesh samples poorly, gives 13% of the conductivity. In grains of 100 nm, whose walls scatter every phonon, it is 1.20 W/(m K), or 92% as much. That includes 0.55 W/(m K) of tunnelling, which was calculated again with the walls' scattering added to the modes' widths. Of the heat in those grains, tunnelling aside, half is carried below 43 cm⁻¹ and nine tenths below 101, and the lowest three branches carry 84%. With tunnelling, the conductivity within such a grain is 1.18 W/(m K) along a, 0.96 along b and 1.46 along c. Tunnelling isn't calculated again for the mean values without four-phonon scattering and with one isotope of each element, but is held at 0.55 W/(m K).", "By the fitted force constants, the lowest optical mode at Γ is 69 cm⁻¹, with 64% of its kinetic energy on O (20% on O1 and 19% on O4), 20% on C and 15% on N; and the lowest mode of the waves that double the cell, at q = (1/2, 1/2, 1/2), is 39 cm⁻¹, with 31% of its kinetic energy on C, 29% on O (13% on O1), 17% on N and 14% on Co. Under 40 cm⁻¹ the fit can be off by tens of cm⁻¹, and can hide a weak instability. A mode can be low because its atoms are heavy, so these shares needn't show which atom is held most loosely.", "At 300 K its phonons are strongly damped. Heat then also shifts their frequencies, which is left out, and can change the value by a third or more. The widths and the four-phonon share may be too high, and the conductivity too low, since the crystal has stiff bonds, with phonons up to 3192 cm⁻¹, and where such bonds swing, as in a molecular ion, this method can overstate four-phonon scattering. Hydrogen's zero-point motion is large, and its effect on the force constants is left out. In our test, r²SCAN gave LiH 1.5 times its measured conductivity, and NaH 3 times a pressed pellet's.", "A separate calculation of its harmonic spectrum, by frozen waves, found no imaginary mode at its own wavevectors."]}, "run_times": {"this_property": ["Drawing of randomly displaced supercells: 10 s on 4 vCPUs (AMD EPYC).", "r²SCAN+rVV10 single point, 146 runs: from 6 s (128 atoms, 2 k-points) to 25 s (96 atoms, 2×2×2 k-mesh) on 16 vCPUs, summing to 34 min.", "r²SCAN DFPT permittivity and Born charges with their ground state (32 atoms, 60 k-points, further k-points of its own for the field's response): 20 s on 16 vCPUs (AMD EPYC).", "phono3py and FourPhonon, phonon Boltzmann transport with three-phonon scattering and randomly sampled four-phonon processes, after a fit of force constants to given forces (32 atoms, 175 three-phonon q-points): 28 min on 32 vCPUs (AMD EPYC).", "Together these used 24 vCPU-hours."]}}